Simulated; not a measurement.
{"formula": "La2PN4", "space_group": "Pnma", "property": "magnetic ground state among collinear orders", "method": {"name": "r²SCAN", "program": "dft", "known_error": "On metals with no moment on V to Ni or in an f shell in our tests, it told rightly whether a magnet has a net moment or is an antiferromagnet in 4 of 7, gave moments to 7 of 18 that have no magnetic order, and made weak magnets' moments several times too large. Its competing phases and elements may have used one too. Put on one zero, their energies agreed within 0.13 meV per atom in nine of ten, but about one magnetic run in fifty ended in another state."}, "notes": ["The moments are spins alone, and a site's is that within a sphere whose radius is about 0.4 of its atom's shortest bond.", "A label such as N1 counts that element's sites, in the structure's order."], "caution": "Some of these results are doubtful; see the notes after them.", "structure": {"cell": {"a": 7.135, "b": 5.648, "c": 9.781}, "sites": [["La", "4c", -0.0016, 0.25, 0.1959], ["La", "4c", 0.3426, 0.25, 0.9195], ["P", "4c", 0.2742, 0.25, 0.5799], ["N", "4c", 0.0029, 0.25, 0.9259], ["N", "4c", 0.1759, 0.25, 0.4276], ["N", "8d", 0.2018, 0.0132, 0.6577]], "relaxed_in": "r²SCAN", "starting_structure": "a calculated one from the Alexandria database"}, "values": {"magnetic_order": "ferromagnetic", "kind_of_order_is_decided_in_this_method": false, "net_moment_μB_per_formula_unit": 0.94, "magnetisation_T": 0.11, "site_moments_μB": {"N1": 0.25, "N2": 0.11, "N3": 0.14}, "spin_polarisation_at_fermi_level_percent": -63, "list_of_orders": [{"order": "parallel spins", "energy_meV_per_magnetic_atom": 0}, {"order": "spins opposed in none of the N1–N1 pairs at 3.17 Å, half at 4.96 Å and half at 7.27 Å", "energy_meV_per_magnetic_atom": 3.2}, {"order": "spins opposed in half of the N1–N1 pairs at 3.17 Å, none at 4.96 Å and all at 7.27 Å", "energy_meV_per_magnetic_atom": 3.8}, {"order": "spins opposed in none of the N1–N1 pairs at 3.17 Å, all at 4.96 Å and all at 7.27 Å", "energy_meV_per_magnetic_atom": 3.9}]}, "ground_state": {"method": "r²SCAN", "program": "dft", "energy_above_hull_meV_per_atom": 26}, "notes_on_the_results": {"notes": ["By their coarse meshes of k-points, the list's energies can be several meV off.", "The polarisation is averaged over about 0.1 eV, and is negative since it favours the minority spin.", "The magnetic order is undecided, since the lowest states are too close to rank with confidence. One of them has opposed spins and no net moment, and the values are for another. DFT often gives a metal weak moments that the real one lacks, so this one's may not be real.", "This is the lowest state found from 13 collinear starts. The list's distances and energies, per magnetic atom, are from rougher runs with fewer k-points, on the structure relaxed from parallel spins. With the full k-points, and relaxed only where that promised a gain, the best other state lies 2.3 meV per magnetic atom higher. The list leaves out further states, from +4.5 up. The atoms that count as magnetic here are 3/4 of the N.", "The ground state's Fermi level lies about 0.7 eV below a gap of about 2.4 eV, with 4 holes between them for every 28 atoms. It isn't a half-metal: the majority spin has a gap of 3.01 eV, but the Fermi level lies 0.11 eV below it."]}}